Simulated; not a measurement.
{"formula": "LiBaCl3", "space_group": "Pm-3m", "property": "spin–orbit splittings at the band edges", "method": {"name": "r²SCAN with spin–orbit coupling", "program": "dft", "known_error": "In our tests on 11 semiconductors with no atom heavier than tellurium, r²SCAN's split-off energies were typically 5% under the measured ones (in Carrier and Wei, arXiv:cond-mat/0403409), while its gaps are usually too narrow, and its spin splittings have had only one test against measurement (Sakano et al., arXiv:1205.3005)."}, "notes": ["The bands, and so the gap, were made self-consistent with spin–orbit coupling, with no atom moved.", "The crystal has an inversion, which with time reversal keeps every level twofold, so no band's spins are split.", "The remaining notes are on the crystal's structure and ground state.", "The gap of a halide in r²SCAN is typically 25 to 35% too narrow, by our tests."], "structure": {"cell": {"a": 4.863}, "sites": [["Li", "1a", 0, 0, 0], ["Ba", "1b", 0.5, 0.5, 0.5], ["Cl", "3d", 0.5, 0, 0]], "relaxed_in": "r²SCAN", "starting_structure": "a calculated one from the Alexandria database"}, "values": {"r²SCAN_gap_without_the_coupling_eV": 4.82, "r²SCAN_gap_with_the_coupling_eV": 4.79, "valence_top_at": "R", "conduction_bottom_at": "Γ", "valence_spin_splitting_meV": 0, "valence_spin_splitting_coefficient_α_eV_Å": 0, "conduction_spin_splitting_meV": 0, "conduction_spin_splitting_coefficient_α_eV_Å": 0}, "ground_state": {"method": "r²SCAN", "program": "dft", "energy_above_hull_meV_per_atom": 56, "magnetic_order": "none"}, "notes_on_the_results": {"notes": ["Without the coupling, the valence edge at R is a threefold level. With it, the second pair of levels there lies under 1 meV lower than the first, and the third 72 meV lower. The closest fit to one threefold level has a split-off energy of 72 meV. That doesn't count as a value, since without the coupling another level lies only 116 meV beyond it, and may be among those pairs.", "Without the coupling, the conduction edge isn't a threefold level that lies clear of the other bands, so it gets no split-off energy."]}, "run_times": {"this_property": ["r²SCAN+SOC single point with band energies (5 atoms, 5×5×5 k-mesh, with a search for the band edges over many further k-points): 4 s on 16 vCPUs (AMD EPYC)."]}}